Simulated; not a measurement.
{"material": "amorphous SiO₂/largely crystalline HfO₂ with an oxide layer of 75% Ba and 25% Yb", "family": "dipole layers between amorphous silica and largely crystalline hafnia", "design": {"dopant": "Yb", "codopant": "Ba", "share": 75}, "added_cations_1e14_per_cm2": {"Ba": 5.44, "Yb": 1.81}, "method": "Learned potentials made this structure. NEP89 quenched the two films, and PET-MAD relaxed them, and then, with every mass set to 25 u, melted the middle of the stack at 5000 K, held it at 3200 K for 4.5 ps, cooled it to 1400 K in 9 ps and then to 100 K, and relaxed it. r²SCAN in VASP at 420 eV (PAW, Γ point, dipole correction) then relaxed it for up to 12 steps, towards 0.12 eV/Å. Atoms tagged 0 stayed where the potentials put them, and those tagged 2 moved as one body. A threshold shift is the vacuum step of a blank, which is the same stack with a layer of HfO₂, less this stack's. The learned potential is poor for open 4f shells, so it melted Lu in place of Yb, and only the DFT relaxation tells the two apart. There Yb is trivalent, with its 4f electrons held in the core, so their levels are left out of the gap. Our DFT code has no PAW file of Eu, Gd or Yb with 4f in the core, so VASP calculated these cells. The undoped ones are our DFT code's.", "check_against_measurements": "This method missed its check: for six elements, differences between mean shifts were 0.32 V off, where 0.25 was allowed and predicting no change gives 0.44. That supports a large change's direction, and not its size. The other quantities are unchecked. No measured shift was compared for Ba. No measured shift was compared for Yb.", "limits": "There is no silicon channel, gate metal or fixed charge, and the layer was put at the interface by hand. The potentials have no explicit long-range electrostatics. PET-MAD's energies favour large dipoles more than r²SCAN's do, so it probably exaggerates differences between layers. The slab's free faces can set its gap. The melt's height is fixed by an assumed volume for each oxide, which the added thickness mostly repeats.", "note": "This is one small glass. Its step scatters from glass to glass by 0.6 to 1.2 V, depending on the layer, so only the mean of many is a prediction. A state's shares are of its weight inside VASP's PAW spheres, and another division would give other shares.", "zero_of_the_shifts": "The blank only adds HfO₂ to HfO₂, which should shift nothing, yet its vacuum step lies 0.26 ± 0.05 V from that of the stack with no layer, for an unknown cause. So the zero of these shifts is unsure by about that much, and those from the blank were mostly more negative than the measured ones.", "threshold_shift_of_all_cells_V": {"mean": -1.179, "standard_error": 0.086, "cells": 127, "mean_from_the_stack_with_no_layer": -0.911}, "r2SCAN": {"vacuum_step_hafnia_less_silica_eV": -1.788, "slab_gap_eV": 2.967, "highest_filled_state_shares": {"O": 0.94, "Si": 0.01, "Hf": 0.0, "Yb": 0.02, "Ba": 0.04}, "lowest_empty_state_shares": {"O": 0.14, "Si": 0.0, "Hf": 0.86, "Yb": 0.0, "Ba": 0.0}, "threshold_shift_V": 0.904, "largest_force_left_eV_per_angstrom": 0.116, "dopants": {"Ba": {"effective_coordination_number": 4.92, "oxygen_bond_angstrom": 2.657, "share_of_its_oxygens_on_Si": 0.65, "share_of_its_oxygens_on_Hf": 0.42}, "Yb": {"effective_coordination_number": 5.94, "oxygen_bond_angstrom": 2.219, "share_of_its_oxygens_on_Si": 0.54, "share_of_its_oxygens_on_Hf": 0.54}}, "Si_O_Si_bridges": 43, "oxygens_on_one_Si": 12, "O_O_bonds": 0}, "structure_from_the_learned_potentials": {"cell_angstrom": [10.5, 10.5, 30.0], "elements": "O Si O O O O Si O O O Si O O Si O O Si Si Si O O Si O O O Si Si O Si O O O Si O O Si Si O O Si O Si O Si O O O O Si Si O O Si O O Si O O Si O O O O O O O Si O O O Si O O O Hf O O O O O Hf O O Hf O O Hf O O O Hf O O O Hf O O O Hf O Hf O O O O O O O O O O O Hf O O Hf Hf Hf O O Hf O O Hf Hf Hf Hf Hf Hf Hf O O O Hf Hf Hf O O O O O O Hf O O O Yb O Ba O Ba O Ba O Yb O Ba Ba Ba O O", "tags": "01001000101100110111010010110011010010011000100000010010000101110110111111221222111211221221211221211122211212222211212222212122211111112111121211111111111111111", "positions_angstrom": [[7.891, 5.193, 6.596], [9.378, 2.064, 11.194], [6.822, 0.282, 8.326], [1.609, 0.13, 8.276], [10.303, 1.695, 9.779], [0.536, 1.276, 6.155], [8.693, 3.921, 7.26], [8.406, 7.182, 8.297], [2.727, 9.225, 12.562], [0.491, 7.145, 8.19], [8.723, 4.94, 10.268], [7.94, 1.899, 10.06], [2.058, 3.404, 5.646], [9.74, 7.282, 9.236], [9.92, 6.037, 10.265], [6.872, 8.666, 10.212], [4.563, 2.6, 8.535], [2.379, 7.875, 11.798], [7.955, 2.066, 17.469], [5.026, 4.707, 12.57], [5.439, 8.671, 8.029], [10.024, 8.483, 11.829], [3.94, 5.146, 5.507], [1.858, 6.798, 5.917], [2.275, 5.121, 9.845], [4.308, 0.776, 6.206], [4.745, 6.07, 11.872], [0.795, 7.429, 12.124], [6.03, 9.64, 9.18], [7.02, 7.79, 6.123], [1.303, 1.201, 18.705], [2.194, 1.025, 10.395], [7.302, 1.797, 8.592], [9.883, 8.597, 10.175], [4.41, 7.724, 5.762], [0.564, 7.515, 6.593], [7.213, 7.442, 11.245], [9.622, 7.086, 5.965], [4.414, 2.258, 5.457], [3.802, 0.977, 10.722], [10.42, 9.778, 12.663], [1.221, 1.483, 9.079], [6.127, 2.892, 8.632], [3.434, 6.524, 6.243], [4.661, 6.146, 10.244], [3.928, 3.719, 7.58], [5.436, 10.142, 5.849], [4.317, 1.161, 7.798], [8.194, 6.815, 6.717], [3.628, 3.622, 5.991], [8.135, 2.38, 7.308], [6.356, 0.907, 14.469], [0.884, 2.815, 6.575], [3.536, 6.479, 7.853], [0.325, 2.146, 12.179], [1.424, 10.497, 6.654], [8.848, 4.271, 8.821], [2.868, 0.084, 5.918], [5.616, 8.594, 6.412], [5.916, 7.256, 12.231], [0.703, 9.109, 6.336], [7.456, 5.916, 10.649], [9.511, 1.778, 17.046], [4.872, 10.37, 10.132], [10.112, 3.799, 6.487], [4.166, 2.455, 10.084], [3.211, 6.329, 9.453], [1.507, 2.741, 8.092], [3.315, 6.684, 12.494], [8.5, 7.887, 12.179], [6.071, 1.681, 15.838], [2.649, 7.746, 10.189], [4.586, 0.981, 18.979], [6.605, 3.518, 20.712], [10.028, 0.671, 23.013], [8.28, 10.055, 22.726], [8.261, 1.053, 18.948], [6.528, 9.733, 24.538], [8.279, 7.331, 22.534], [8.276, 2.082, 22.527], [8.136, 7.461, 20.375], [1.008, 9.048, 19.12], [6.561, 6.121, 20.854], [4.777, 8.586, 24.115], [10.02, 6.668, 20.757], [7.147, 8.36, 15.884], [1.277, 8.587, 24.119], [1.276, 4.809, 22.729], [3.885, 1.126, 12.309], [4.777, 10.056, 22.724], [8.277, 3.333, 24.113], [10.046, 0.871, 20.83], [8.278, 4.806, 22.727], [3.002, 8.638, 20.669], [10.063, 0.013, 18.521], [3.028, 2.04, 24.483], [3.032, 7.292, 24.491], [9.904, 6.721, 16.411], [6.527, 5.92, 23.018], [2.942, 0.911, 20.9], [2.642, 1.713, 16.597], [2.863, 3.429, 20.379], [4.775, 4.808, 22.728], [6.524, 7.292, 24.486], [6.526, 2.041, 24.481], [1.701, 6.26, 18.615], [2.302, 3.606, 17.516], [4.774, 7.333, 22.531], [4.813, 6.131, 18.851], [4.775, 2.082, 22.527], [10.024, 2.039, 24.486], [1.277, 10.057, 22.726], [3.027, 0.671, 23.012], [1.274, 7.335, 22.536], [6.733, 0.853, 17.153], [8.326, 2.386, 20.478], [8.279, 8.585, 24.117], [3.171, 4.808, 18.948], [3.026, 9.733, 24.539], [1.274, 2.084, 22.529], [4.776, 3.333, 24.113], [10.029, 9.732, 24.542], [10.025, 7.29, 24.495], [1.409, 7.364, 20.324], [10.027, 5.923, 23.021], [6.47, 4.883, 19.204], [1.276, 3.335, 24.115], [6.529, 0.67, 23.011], [3.026, 5.923, 23.02], [8.536, 7.903, 17.089], [8.587, 8.941, 19.004], [8.454, 1.386, 12.343], [6.478, 0.994, 20.871], [4.74, 7.565, 20.355], [1.182, 2.23, 20.468], [4.774, 2.313, 20.417], [6.526, 4.481, 24.541], [6.488, 8.636, 20.607], [9.068, 3.806, 11.349], [10.076, 3.42, 20.197], [4.912, 3.647, 18.818], [10.026, 4.48, 24.543], [3.012, 10.13, 19.207], [3.025, 4.481, 24.542], [9.884, 9.505, 16.815], [7.846, 3.415, 18.478], [1.714, 0.67, 12.832], [7.244, 2.836, 16.072], [1.548, 8.052, 16.513], [3.043, 6.094, 20.834], [6.214, 2.578, 12.241], [4.514, 2.025, 16.018], [1.322, 4.553, 11.908], [1.71, 1.358, 14.919], [6.38, 10.209, 19.122], [2.796, 10.29, 17.14], [10.216, 4.565, 17.68], [9.194, 0.702, 14.563], [5.442, 9.094, 14.128], [4.632, 8.912, 18.813], [7.874, 6.395, 18.586]]}, "structure_after_r2SCAN": {"cell_angstrom": [10.5, 10.5, 30.0], "elements": "O Si O O O O Si O O O Si O O Si O O Si Si Si O O Si O O O Si Si O Si O O O Si O O Si Si O O Si O Si O Si O O O O Si Si O O Si O O Si O O Si O O O O O O O Si O O O Si O O O Hf O O O O O Hf O O Hf O O Hf O O O Hf O O O Hf O O O Hf O Hf O O O O O O O O O O O Hf O O Hf Hf Hf O O Hf O O Hf Hf Hf Hf Hf Hf Hf O O O Hf Hf Hf O O O O O O Hf O O O Yb O Ba O Ba O Ba O Yb O Ba Ba Ba O O", "tags": "01001000101100110111010010110011010010011000100000010010000101110110111111221222111211221221211221211122211212222211212222212122211111112111121211111111111111111", "positions_angstrom": [[7.891, 5.193, 6.596], [9.374, 2.081, 11.15], [6.822, 0.282, 8.326], [1.609, 0.13, 8.276], [10.267, 1.644, 9.726], [0.536, 1.276, 6.155], [8.693, 3.921, 7.26], [8.406, 7.182, 8.297], [2.636, 9.21, 12.509], [0.491, 7.145, 8.19], [8.693, 4.952, 10.26], [7.931, 1.904, 10.056], [2.058, 3.404, 5.646], [9.74, 7.282, 9.236], [9.897, 6.046, 10.274], [6.867, 8.675, 10.219], [4.563, 2.6, 8.535], [2.329, 7.846, 11.756], [7.554, 1.741, 17.15], [4.977, 4.697, 12.567], [5.439, 8.671, 8.029], [9.994, 8.443, 11.79], [3.94, 5.146, 5.507], [1.858, 6.798, 5.917], [2.233, 5.106, 9.815], [4.308, 0.776, 6.206], [4.715, 6.059, 11.864], [0.756, 7.388, 12.116], [6.03, 9.64, 9.18], [7.02, 7.79, 6.123], [0.916, 0.847, 18.344], [2.185, 1.016, 10.377], [7.302, 1.797, 8.592], [9.883, 8.606, 10.156], [4.41, 7.724, 5.762], [0.564, 7.515, 6.593], [7.172, 7.445, 11.25], [9.622, 7.086, 5.965], [4.414, 2.258, 5.457], [3.787, 0.972, 10.727], [10.389, 9.753, 12.596], [1.221, 1.483, 9.079], [6.127, 2.892, 8.632], [3.434, 6.524, 6.243], [4.617, 6.136, 10.241], [3.928, 3.719, 7.58], [5.436, 10.142, 5.849], [4.317, 1.161, 7.798], [8.194, 6.815, 6.717], [3.628, 3.622, 5.991], [8.135, 2.38, 7.308], [6.035, 0.665, 14.163], [0.884, 2.815, 6.575], [3.536, 6.479, 7.853], [0.344, 2.212, 12.04], [1.424, 10.497, 6.654], [8.848, 4.271, 8.821], [2.868, 0.084, 5.918], [5.616, 8.594, 6.412], [5.868, 7.254, 12.221], [0.703, 9.109, 6.336], [7.425, 5.928, 10.639], [9.105, 1.404, 16.739], [4.871, 10.368, 10.14], [10.112, 3.799, 6.487], [4.166, 2.446, 10.087], [3.178, 6.306, 9.43], [1.507, 2.741, 8.092], [3.289, 6.703, 12.5], [8.48, 7.87, 12.174], [5.69, 1.436, 15.517], [2.606, 7.725, 10.162], [4.108, 0.657, 18.6], [6.176, 3.171, 20.358], [9.576, 0.329, 22.627], [7.829, 9.713, 22.34], [7.826, 0.708, 18.62], [6.077, 9.391, 24.151], [7.828, 6.99, 22.148], [7.824, 1.74, 22.14], [7.703, 7.111, 20.014], [0.585, 8.717, 18.813], [6.124, 5.771, 20.496], [4.326, 8.244, 23.729], [9.582, 6.319, 20.395], [6.773, 8.188, 15.666], [0.825, 8.246, 23.732], [0.825, 4.467, 22.342], [3.798, 1.109, 12.312], [4.326, 9.714, 22.337], [7.825, 2.991, 23.726], [9.627, 0.519, 20.456], [7.827, 4.465, 22.34], [2.578, 8.265, 20.304], [9.645, -0.318, 18.212], [2.577, 1.698, 24.096], [2.581, 6.95, 24.105], [9.476, 6.372, 16.044], [6.076, 5.578, 22.631], [2.492, 0.551, 20.537], [2.308, 1.395, 16.432], [2.43, 3.073, 20.03], [4.324, 4.466, 22.341], [6.073, 6.95, 24.099], [6.075, 1.699, 24.094], [1.284, 5.937, 18.266], [1.882, 3.292, 17.252], [4.322, 6.991, 22.145], [4.395, 5.794, 18.5], [4.324, 1.74, 22.14], [9.572, 1.697, 24.099], [0.825, 9.715, 22.339], [2.576, 0.329, 22.625], [0.823, 6.993, 22.15], [6.322, 0.566, 16.82], [7.901, 2.056, 20.112], [7.827, 8.243, 23.731], [2.75, 4.495, 18.647], [2.575, 9.392, 24.152], [0.822, 1.742, 22.142], [4.324, 2.991, 23.726], [9.578, 9.39, 24.155], [9.573, 6.948, 24.108], [0.967, 7.025, 19.957], [9.575, 5.581, 22.634], [6.046, 4.54, 18.858], [0.824, 2.993, 23.728], [6.078, 0.328, 22.624], [2.575, 5.581, 22.633], [8.144, 7.561, 16.793], [8.196, 8.603, 18.702], [8.485, 1.395, 12.33], [6.015, 0.645, 20.497], [4.317, 7.219, 19.988], [0.774, 1.884, 20.1], [4.34, 1.971, 20.048], [6.075, 4.139, 24.154], [6.055, 8.276, 20.218], [9.025, 3.811, 11.333], [9.658, 3.047, 19.826], [4.481, 3.324, 18.499], [9.575, 4.138, 24.156], [2.576, 9.752, 18.864], [2.574, 4.139, 24.156], [9.514, 9.124, 16.544], [7.443, 3.08, 18.169], [1.591, 0.672, 12.722], [6.858, 2.584, 15.786], [1.124, 7.706, 16.114], [2.602, 5.74, 20.475], [6.228, 2.577, 12.185], [4.138, 1.745, 15.731], [1.289, 4.529, 11.898], [1.39, 1.206, 14.784], [5.947, 9.866, 18.754], [2.404, 9.901, 16.806], [9.822, 4.188, 17.251], [8.691, 0.117, 14.371], [4.848, 8.965, 14.077], [4.205, 8.568, 18.464], [7.427, 6.061, 18.236]]}, "run_times": ["melt and quench of 2 cells with the learned potential PET-MAD, 64 runs (161 atoms): 2,278 to 5,481 s each on 4 vCPUs (AMD EPYC, Intel Xeon).", "r²SCAN relaxation in VASP, 127 runs (161 atoms): 1,347 to 9,140 s each on 16 vCPUs (AMD EPYC, Intel Xeon).", "HSE06 single point in VASP, 4 runs (161 atoms): 1,898 to 2,344 s each on 16 vCPUs (AMD EPYC)."]}